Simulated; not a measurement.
{"formula": "InVF6", "space_group": "P-31c", "property": "magnetic ground state among collinear orders", "method": {"name": "r²SCAN+U (U = 1 eV on V)", "program": "dft", "known_error": "On oxides and halides with a U in our tests, it told rightly whether a magnet has a net moment or is an antiferromagnet in 158 of 184, missed measured ordered moments by 0.3 μB on average, and gave an order to 10 of 11 that really have none. Its competing phases and elements may have used any of our builds. Put on one zero, their energies agreed within 0.13 meV per atom in nine of ten, but about one magnetic run in fifty ended in another state."}, "notes": ["The moments are spins alone, and a site's is that within a sphere whose radius is about 0.4 of its atom's shortest bond.", "In our tests on five chlorides and bromides, the gap in r²SCAN with a U was up to 1.5 eV too narrow. We have tested no fluoride, whose gap may be several eV too narrow."], "caution": "Some of these results are doubtful; see the notes after them.", "values": {"magnetic_order": "ferromagnetic", "kind_of_order_is_decided_in_this_method": false, "net_moment_μB_per_formula_unit": 2.0, "magnetisation_T": 0.22, "site_moments_μB": {"V": 1.55}, "list_of_orders": [{"order": "spins opposed in none of the V–V pairs at 4.74 Å and 2/3 at 5.06 Å", "energy_meV_per_magnetic_atom": -0.2}, {"order": "spins opposed in half of the V–V pairs at 4.74 Å and 2/3 at 5.06 Å", "energy_meV_per_magnetic_atom": -0.1}, {"order": "parallel spins", "energy_meV_per_magnetic_atom": 0}, {"order": "spins opposed in all of the V–V pairs at 4.74 Å and 2/3 at 5.06 Å", "energy_meV_per_magnetic_atom": 0.0}]}, "structure": {"cell": {"a": 5.061, "c": 9.472}, "sites": [["In", "2c", "1/3", "2/3", 0.25], ["V", "2b", 0, 0, 0], ["F", "12i", 0.0181, 0.3201, 0.1202]], "relaxed_in": "r²SCAN+U (U = 1 eV on V)", "starting_structure": "a calculated one from the Alexandria database"}, "ground_state": {"method": "r²SCAN+U", "program": "dft", "energy_above_hull_meV_per_atom": 7}, "notes_on_the_results": {"notes": ["By their coarse meshes of k-points, the list's energies can be several meV off.", "The lowest orders that were compared lie within 1 meV per magnetic atom of each other, so in this method the crystal would order only below about 10 K, if at all, unless other pairs of spins couple more strongly.", "The magnetic order is undecided, since the lowest states are too close to rank with confidence. One of them has opposed spins and no net moment, and the values are for another.", "No state is clearly lower than this one, of those found from eight collinear starts. The list's distances and energies, per V, are from rougher runs with fewer k-points, on the structure relaxed from parallel spins. With the full k-points, and relaxed only where that promised a gain, the best other state lies 0.2 meV per V lower. That is so slight that parallel spins are shown by convention. In the rougher runs, an opposed order at +0.1 meV per V has a gap in r²SCAN+U that is 0.07 eV wider than parallel spins'. The list leaves out further states, from +0.1 up.", "The electrons with a U may settle in several states, and this is the lowest that a search found in this cell."]}}